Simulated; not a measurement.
{"formula": "LaZn4", "space_group": "Cmcm", "property": "surface energy and work function", "of": {"face": "(1 0 1)", "termination": "Zn, with LaZn2 at 0.15 Å beneath it as cut"}, "method": {"name": "r²SCAN on a slab", "program": "dft", "known_error": "In our r²SCAN tests, work functions were 0.2 eV too low on average and up to 0.7 (37 faces of 16 crystals), and five elements' mean surface energies within 21% of measurement; compounds' are untested."}, "notes": ["The surface stress is rough: in our test on one face of a metal, it went from 0.8 to 1.9 N/m with the mesh and the thickness.", "The cut breaks 27.0 La–Zn (3.25 to 3.54 Å) and 15.8 Zn–Zn (2.53 to 3.02 Å) bonds per nm², for the two new faces together.", "The slab is bare and stoichiometric. A learned potential (PET-OMat) chose its cut and starting positions, from which r²SCAN relaxed it. A reconstruction may have been missed, and no other thickness was tried."], "structure": {"cell": {"a": 6.283, "b": 10.193, "c": 6.04}, "sites": [["La", "4c", 0, 0.232, 0.25], ["Zn", "4c", 0, 0.649, 0.25], ["Zn", "4c", 0, 0.8927, 0.25], ["Zn", "8e", 0.2846, 0, 0]], "relaxed_in": "r²SCAN", "starting_structure": "a measured one from the Crystallography Open Database", "slab": {"atoms": 50, "thickness_A": 10.9, "surface_cell": {"a": 8.72, "b": 10.19, "gamma": 90.0}}}, "values": {"surface_energy_J_per_m2": 1.19, "work_function_eV": 3.74, "tensile_surface_stress_averaged_over_directions_N_per_m": 0.9, "outer_atoms_move_out_from_slab_middle_A": {"Zn": -0.1}}, "ground_state": {"method": "r²SCAN", "program": "dft", "energy_above_hull_meV_per_atom": 0, "magnetic_order": "none"}, "run_times": {"this_property": ["The learned potential PET-OMat, first guess at the structure, which DFT may not use (10 atoms): 16 s on 4 vCPUs (AMD EPYC).", "The learned potential PET-OMat, screening and relaxations of candidate slabs, 3 runs (at most 112 atoms): from 60 s (1 face) to 5.3 min (13 faces) on 16 vCPUs, summing to 8.1 min.", "r²SCAN relaxation in a fixed cell, 5 runs (cell with vacuum): from 33 s (30 atoms, 42 k-points, 4 steps) to 1.8 min (60 atoms, 24 k-points, 5 steps) on 16 vCPUs (AMD EPYC), summing to 5.6 min.", "r²SCAN single point, 9 runs: from 16 s (10 atoms, 1,100 k-points) to 1.8 min (60 atoms, 54 k-points, cell with vacuum) on 16 vCPUs (AMD EPYC), summing to 8.3 min.", "Together these used 5.9 vCPU-hours.", "These runs were for 5 cuts of its faces together."]}}